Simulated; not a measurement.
{"formula": "SnVSe4", "space_group": "C2/m", "property": "magnetic ground state among collinear orders", "method": {"name": "r²SCAN+rVV10", "program": "dft", "known_error": "On metals of V to Ni other than oxides and halides in our tests, it told rightly whether a magnet has a net moment or is an antiferromagnet in 82 of 96, made strong magnets' net moments 14% too large on average, and gave moments to 13 of 22 that have no magnetic order. Its competing phases and elements may have used any of our builds. Put on one zero, their energies agreed within 0.13 meV per atom in nine of ten, but about one magnetic run in fifty ended in another state."}, "notes": ["The moments are spins alone, and a site's is that within a sphere whose radius is about 0.4 of its atom's shortest bond.", "A label such as Se1 counts that element's sites, in the structure's order.", "The values with spin–orbit coupling rest on a further run, with no atom moved and the spins started along c. All the others leave it out.", "Plain r²SCAN's moments in the antiferromagnetic metals that we tested were about right where the measured ones are large, but 1 to 2 μB too high where those are about 2 μB or less. Plain r²SCAN also gives moments, small or large, to many metals that have no magnetic order.", "Without a U, r²SCAN+rVV10 can turn an insulating sulfide or selenide with moments into a metal, as r²SCAN did GaV₄S₈ in our tests, though most such metals had no gap in HSE06 either."], "caution": "Some of these results are doubtful; see the notes after them.", "structure": {"cell": {"a": 13.372, "b": 3.604, "c": 6.596, "beta": 118.59}, "sites": [["Sn", "2a", 0, 0, 0], ["V", "2d", 0, 0.5, 0.5], ["Se", "4i", 0.1256, 0, 0.7763], ["Se", "4i", 0.3692, 0, 0.6818]], "relaxed_in": "r²SCAN+rVV10", "starting_structure": "a calculated one from the Alexandria database"}, "values": {"magnetic_order": "antiferromagnetic", "kind_of_order_is_decided_in_this_method": true, "net_moment_μB_per_formula_unit": 0.0, "site_moments_μB": {"V": [1.42, -1.42], "Se1": [0.13, -0.13], "Se2": [0.08, -0.08]}, "with_spin_orbit": {"sizes_of_spin_moments_μB": {"V": 1.44}}, "without_it_on_the_same_k_points": {"sizes_of_spin_moments_μB": {"V": 1.43}}, "list_of_orders": [{"order": "the ground state's order (spins opposed in none of the V–V pairs at 3.62 Å, all at 6.59 Å, none at 6.94 Å and all at 6.99 Å)", "energy_meV_per_magnetic_atom": -15.4}, {"order": "spins opposed in none of the V–V pairs at 3.62 Å, all at 6.59 Å, all at 6.94 Å and none at 6.99 Å", "energy_meV_per_magnetic_atom": -9.8}, {"order": "spins opposed in all of the V–V pairs at 3.62 Å, none at 6.59 Å, half at 6.94 Å and half at 6.99 Å", "energy_meV_per_magnetic_atom": -0.9}, {"order": "parallel spins", "energy_meV_per_magnetic_atom": 0}]}, "ground_state": {"method": "r²SCAN+rVV10", "program": "dft", "energy_above_hull_meV_per_atom": 77}, "notes_on_the_results": {"notes": ["By their coarse meshes of k-points, the list's energies can be several meV off.", "Spins are parallel out to 3.60 Å, and opposed in all of the V–V pairs at 6.60 Å and in none at 6.92 Å. The spins form alternating (001) layers, 5.8 Å apart.", "This is the lowest state found from 13 collinear starts. The list's distances and energies, per V, are from rougher runs with fewer k-points, on the structure relaxed from parallel spins. With the two compared states relaxed and with the full k-points, this state lies 22 meV per V below parallel spins. The list leaves out further states, from +9.3 up."]}}